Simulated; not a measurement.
{"formula": "LiTlS", "space_group": "P4/nmm", "property": "point defect", "of": {"defect": "Li on Tl's site"}, "method": {"name": "HSE06 supercell at one k-point, with the atoms held where r²SCAN+rVV10 left them after a search in PBEsol, and corrected for its size", "program": "VASP 6.6.1, with our DFT code for the band gap and the permittivities, and pydefect 0.10.1 for the correction"}, "notes": ["Charges from +2 to −2 were calculated, in a supercell of 48 atoms whose images lie 11.1 Å apart. There, at one mean-value k-point, away from Γ, VASP relaxed 16 defect structures with PBEsol, and then, with r²SCAN+rVV10, the best at each charge that the defect held. A relaxation stops, often at its first step in the second functional, once it is predicted to gain under 4 meV more in the first or 8 meV in the second, and that gain is counted. One that runs out of steps may have up to 50 meV left. The size correction (after Kumagai and Oba) uses a static permittivity of 12 to 83 by axis.", "An electron that might trap itself beside it wasn't sought. This Li has no valence electron left to give once the defect's charge is 0, so at +2 the further holes are on the host's atoms. Only the nearest neighbours are listed, so longer bonds may be left out.", "The remaining notes are on the crystal's structure and ground state.", "The gap in r²SCAN+rVV10 is typically 20 to 30% too narrow, by our tests.", "With spin–orbit coupling a gap in r²SCAN+rVV10 is usually too narrow, so it needn't be nearer the real one than the gap without."], "caution": "Some of these results are doubtful; see the notes after them.", "values": {"host_band_gap_eV": 1.51, "stable_charges": [2, 0], "further_charges_may_be_stable": true, "transition_levels": [{"charges": "+2/0", "above_valence_band_eV": 0.16, "below_conduction_band_eV": 1.35}]}, "structure": {"origin_choice": 2, "cell": {"a": 3.919, "c": 8.35}, "sites": [["Li", "2a", 0.75, 0.25, 0], ["Tl", "2c", 0.25, 0.25, 0.3427], ["S", "2c", 0.25, 0.25, 0.8288]], "relaxed_in": "r²SCAN+rVV10", "starting_structure": "a calculated one, made by putting other elements into a structure from the Materials Project or the Crystallography Open Database and relaxing it with the learned potential PET-OMat"}, "ground_state": {"method": "r²SCAN+rVV10", "program": "our DFT code", "energy_above_hull_meV_per_atom": 34, "magnetic_order": "none"}, "notes_on_the_results": {"notes": ["VASP then ran HSE06 on two of the defect's structures and on the perfect cell, with the atoms held. Those are the states that were stable in r²SCAN or might become so, and the hybrid hasn't tested any other charge. The valence-band top is the perfect cell's highest level, moved by r²SCAN's step from its k-point to the true top, and the gap of 1.5 eV is HSE06's by our DFT code. These values leave out spin–orbit coupling, which narrows the ground state's gap by 0.15 eV.", "As the Fermi level rises through the gap, the defect's charge goes from +2 to 0. (+2/0) lies 0.16 eV above the valence-band top and 1.35 eV below the conduction-band bottom. It takes more than one electron at once, and there the charge +1 lies at most 0.16 eV higher (which is what a free hole adds to the charge of 0), so the size of any negative U isn't known. No negative state was found to be stable in the gap.", "Counting from the valence-band top, the study from r²SCAN+rVV10's energies, in the same gap, has no level in the gap.", "At a charge of 0, it has 4 S at 2.68 to 2.77 Å and 4 Li at 2.81 to 2.85 Å, where Tl had 4 S at 3.12 Å and 4 Li at 3.47 Å, and lies 0.9 Å off the site. At a charge of +2, it has 4 S at 2.52 to 2.61 Å and 4 Li at 2.79 to 3.65 Å, where Tl had 4 S at 3.12 Å and 4 Li at 3.47 Å, and lies 0.8 Å off the site, and 2 S atoms have moved 0.9 Å towards the defect's site, and two S have formed a bond of 2.15 Å.", "That near the valence-band top, and at so high a charge, (+2/0) may not lie in the gap at all, given the error of the correction for the cell's size."], "on_the_method": {"known_error": "This sort of defect wasn't checked systematically, but donors' levels deeper than 0.1 eV were 0.3 eV from measured ones on average, and anion vacancies' 0.5 eV."}}, "run_times": {"this_property": ["Our DFT code, r²SCAN single point, 2 runs (6 atoms): 5 s (64 k-points) and 7 s (294 k-points) on 4 vCPUs (Intel Xeon).", "Our DFT code, r²SCAN single point with band energies, 4 runs (6 atoms): from 5 s (64 k-points, bands at 20 k-points) to 8 s (64 k-points, bands at 64 k-points) on 4 vCPUs (Intel Xeon), summing to 24 s.", "Our DFT code, HSE06 single point with band energies (6 atoms, 128 k-points, bands at 4 k-points): 35 s on 16 vCPUs (Intel Xeon).", "Our DFT code, r²SCAN DFPT Γ-point phonons, permittivity and Born charges with their ground state (6 atoms, 128 k-points, further k-points of its own for the field's response): 31 s on 16 vCPUs (Intel Xeon).", "Our DFT code, r²SCAN DFPT Γ-point phonons with their ground state (6 atoms, 432 k-points): 33 s on 16 vCPUs (Intel Xeon).", "pydefect, finite-size charge corrections, 17 runs: 2 to 4 s each on 4 vCPUs (AMD EPYC), summing to 41 s.", "Its runs, timed or not, include those on the perfect crystal, and the semilocal search for the defect's structures."]}}